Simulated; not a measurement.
{"property": "core-level binding energies and their shifts (XPS)", "surface": "bare wurtzite ZnO(10-10)", "species": "GeH4 (germane), after a reaction on the surface. It is split into GeH3 (bonded to the surface's O) and H (bonded to the surface's Zn). Within the adsorbate 1 Ge–H bond opened.", "structure_from": "r²SCAN+rVV10 in our DFT code relaxed it, after a search with a learned potential. That search was for the whole adsorbate and met this product on the way, so other products may lie lower, and the barrier to it wasn't calculated. In that functional it lies at -0.98 eV from the clean slab and the free adsorbate.", "series": ["Core levels of the products of the adsorption of the hydrides of Ge, As, Se and Br on bare wurtzite ZnO(10-10), changing the element", "Core levels of the products of the adsorption of the compounds MH4 on bare wurtzite ZnO(10-10), changing the central atom M", "Core levels of the products of the adsorption of GeH4 on the bare nonpolar faces of hexagonal semiconductors, changing the compound", "Core levels of the products of the adsorption of GeH4 on bare oxides, changing the oxide", "Core levels of the products of the adsorption of GeH4 on wurtzite ZnO(10-10), changing how the surface is ended"], "slab": "The slab was cut from the bulk crystal, with 4 bilayers, of which the lowest 2 are held. Its back is bare and relaxed. Here its cell has 64 Zn, 64 O, Ge and 4 H in all, on 1.34 nm², which makes 0.75 of the added species per nm².", "definition": "A binding energy is the energy that takes one electron out of that atom's core shell, with the other electrons relaxed and the nuclei held, as in the main line of an X-ray photoelectron spectrum (XPS). It counts from the clean face's vacuum level, with the substrate's own lines held where they are on the clean face, as spectra are aligned in practice. A measured spectrum counts from the sample's Fermi level, and so lies several eV lower, so it's the distances between the lines here, the substrate's included, that compare with one. A shift is this line less the other, so that a positive one is a higher binding energy. Its initial-state part is the change in the depth of the shell's Kohn–Sham level without a hole, and its final-state part is the rest, which is negative where the hole is better screened. Satellites, multiplets and vibrations are left out.", "method": "Plane-wave PAW DFT in VASP 6.6.1, in r²SCAN, HSE06 and PBEsol, all on that one structure, with a cutoff of 450 eV, real-space projectors, Gaussian smearing of 0.05 eV, the Γ point, and the Coulomb kernel cut off across the vacuum. The PAW files are Zn, O, Ge_d and H. Each energy is the difference of two self-consistent total energies, with and without the hole (ΔSCF). The hole is spherical and has no spin, and the rest of the core is frozen. The runs have no spin. The electron leaves the slab. Our own classical correction turns the thin slab, with a hole in every cell, into a thick solid with one hole. It treats the hole as a charge in a layered dielectric (after Komsa and Pasquarello, Phys. Rev. Lett. 110, 095505, 2013), whose permittivity is the slab's own answer to a field in r²SCAN. With a hole the bands' fillings are held, with few or no empty bands, so VASP's warnings of too few bands and of their order are expected. The energy is minimised until a step gains under 3 meV, or for at most 16 steps (twice, if those still gain over 30), in PBEsol from the ground state's orbitals, and then in each other functional from the last one's. That aims at the state which grows out of the ground state, though where the hole pulls an empty level down, electrons can drift into it. Ge's 3d shell is in the valence, so a hole in its 3p shell stands in for one in 3d. Charges are Bader's, from critic2, and count the hole's own. They're only a rough guide to a shift, since a hole makes its atom's basin swell, and the border between two atoms of one element moves easily. So a species' gain of Bader electrons overstates what the hole draws from the slab, most of all where its atom is bonded to the surface. A bond here is a distance within about 0.4 Å of the sum of two covalent radii.", "scale": "The calculation gives only differences, so each functional is made to match one measured line of each element, which no shift depends on: Ge 3d5/2 at 36.85 eV in GeH4 gas (our estimate from the unresolved doublet's 36.9 eV in Perry and Jolly, 1973, on a later calibration); O 1s at 539.9 eV in H2O gas (as given by Ozaki et al., 2016); Zn 2p3/2 at 1021.8 eV from the Fermi level in zinc (as given by the X-Ray Data Booklet), with HSE06 made to match r²SCAN on ZnMe2 gas instead. ", "known_errors": "Our lab check was on OH, water and small molecules on oxides, half of them on TiO₂. r²SCAN missed 14 measured shifts between two lines of one element in one sample by 0.30 eV on average, or 11% of their mean size (HSE06 by 0.31 eV and PBEsol by 0.29 eV), and by 1.1 at most, and had the right sign in 14 of the 14 of 0.2 eV or more. It missed 4 distances between lines of unlike elements by 0.34 eV on average, or 0.16% (HSE06 by 0.26 eV and PBEsol by 0.53 eV), and by 0.5 at most. That met our own marks. It had no case like this one, with such a species on this sort of substrate, so these values' errors may be larger. The scale of Zn is set in a metallic crystal, and carries over to other materials less well. On such scales r²SCAN's binding energies of gases were off from measurements by -0.1 to +0.1 eV for Sn, -1.2 to -0.3 eV for Ti, -1.1 to -0.3 eV for Cr, +0.3 to +0.4 eV for Fe and +0.2 to +0.9 eV for Co (at most 0.3%), and no other element was tested. A distance between such a line and another element's has that error too, and shifts between like compounds should be surer. On the molecules by which we chose the PAW files, r²SCAN's shifts differed on average from those of all-electron PySCF, whose whole core relaxes, by 0.04 eV for Ge (1%; 5 molecules; 0.10 eV in the final-state part alone), 0.03 eV for O (2%; 8 molecules; 0.05 eV in the final-state part alone) and 0.14 eV for Zn (6%; 3 molecules; 0.29 eV in the final-state part alone). In tests on a few insulators and semiconductors, a line moved by 0.03 eV on average and 0.16 at most with the holes twice as far apart, at the same coverage (21 holes, in PBEsol); by 0.03 eV on average and 0.10 at most with a thicker slab (9 holes, in PBEsol); by 0.01 eV on average and 0.08 at most with a finer k-mesh (15 holes, in PBEsol); by 0.03 eV on average and 0.13 at most with a cutoff of 600 eV and exact projectors (9 holes, in r²SCAN). Between our thin slabs of one compound, the distance of the substrate's own lines from each other varies by up to about 0.4 eV (0.7 in SrTiO₃). No shift of a surface species from a free molecule was checked against measurements, and such a one also has the error of the face's vacuum level. The lines are for this coverage, and include the field of the species in the other cells. In three PBEsol tests outside metals, a quarter of the coverage moved a line by 0.14 to 0.37 eV, or 14 to 27% of the species' change to the vacuum level. A line also depends on its structure: bonds 0.02 Å shorter moved one molecule's Hf 4f by 0.22 eV.", "substrate": {"about": "Its own lines are of a hole on one atom near the clean slab's middle, which is only 5 Å under its outermost atoms, moved by their initial-state shifts to the mean of that element's atoms there.", "binding_energy_eV": {"Zn 2p3/2": {"r²SCAN": 1026.1, "HSE06": 1026.16, "PBEsol": 1026.03}, "O 1s": {"r²SCAN": 535.47, "HSE06": 535.37, "PBEsol": 535.62}}, "electronic_permittivity_in_the_slab's_middle_in_r²SCAN": 4.6, "change_of_the_vacuum_level_from_the_clean_face's_in_r²SCAN_eV": -0.16}, "lines": [{"line": "Ge 3d5/2", "atom": "Ge1", "which_is": "Ge in GeH3, bonded to 3 H, and to O of the surface", "atoms_like_it_with_itself": 1, "bond_lengths_ang": {"H": [1.51, 1.51, 1.59], "surface O": [1.8]}, "height_over_the_clean_face's_outermost_heavy_atom_ang": 1.7, "binding_energy_eV": {"r²SCAN": 36.51, "HSE06": 36.61, "PBEsol": 36.39}, "shifts": [{"from": "free GeH4's Ge bonded to 4 H", "eV": {"r²SCAN": -0.34, "HSE06": -0.24, "PBEsol": -0.46}, "initial-state_part_in_r²SCAN_eV": 1.42, "final-state_part_in_r²SCAN_eV": -1.76}], "in_r²SCAN": {"bader_charge_without_and_with_the_hole_e": [1.58, 1.63], "species'_gain_of_bader_electrons_with_the_hole": 0.38, "correction_for_the_hole's_images_already_included_eV": 2.59}}, {"line": "O 1s", "atom": "O2", "which_is": "surface O bonded to 3 Zn, and to Ge of the species", "atoms_like_it_with_itself": 1, "bond_lengths_ang": {"Zn": [2.01, 2.01, 2.2], "species Ge": [1.8]}, "height_over_the_clean_face's_outermost_heavy_atom_ang": 0.0, "binding_energy_eV": {"r²SCAN": 536.35, "HSE06": 536.29, "PBEsol": 536.45}, "shifts": [{"from": "the substrate's own line", "eV": {"r²SCAN": 0.88, "HSE06": 0.91, "PBEsol": 0.83}, "initial-state_part_in_r²SCAN_eV": 0.54, "final-state_part_in_r²SCAN_eV": 0.34}], "in_r²SCAN": {"bader_charge_without_and_with_the_hole_e": [-1.28, -0.81], "correction_for_the_hole's_images_already_included_eV": 2.45}}, {"line": "Zn 2p3/2", "atom": "Zn3", "which_is": "surface Zn bonded to H and 3 O", "atoms_like_it_with_itself": 1, "bond_lengths_ang": {"H": [1.55], "O": [1.99, 1.99, 2.2]}, "height_over_the_clean_face's_outermost_heavy_atom_ang": 0.3, "binding_energy_eV": {"r²SCAN": 1026.51, "HSE06": 1026.52, "PBEsol": 1026.45}, "shifts": [{"from": "the substrate's own line", "eV": {"r²SCAN": 0.41, "HSE06": 0.35, "PBEsol": 0.42}, "initial-state_part_in_r²SCAN_eV": 0.49, "final-state_part_in_r²SCAN_eV": -0.08}], "in_r²SCAN": {"bader_charge_without_and_with_the_hole_e": [1.03, 1.63], "correction_for_the_hole's_images_already_included_eV": 2.43}}], "agreement_of_the_functionals": {"shifts_whose_sign_they_agree_on": 3, "shifts_whose_sign_they_disagree_on": 0, "their_mean_span": "0.12 eV, or 22% of the shifts' mean size"}, "clean_face's_top_atoms'_binding_energies_in_r²SCAN_eV": ["O bonded to 3 Zn, 0.0 Å deep: 534.74", "Zn bonded to 3 O, 0.3 Å deep: 1026.92", "Zn bonded to 4 O, 0.8 Å deep: 1025.75", "O bonded to 4 Zn, 1.0 Å deep: 535.83"], "structure": {"about": "In Å, with z along the outward normal. The atoms with lines are numbered, and the rest of the species and the slab's nearest atoms follow.", "cell_ang": [[12.903, 0.0, 0.0], [0.0, 10.392, 0.0], [0.0, 0.0, 22.0]], "atoms": ["Ge1 0.00 0.00 0.00", "O2 0.00 -0.64 -1.68", "Zn3 0.00 -2.83 -1.44", "H -1.30 -0.34 0.70", "H 0.00 1.57 -0.23", "H 1.30 -0.34 0.70", "H 0.00 -2.88 0.11", "Zn 0.00 2.61 -1.86", "O -1.53 -3.29 -2.62", "O 1.53 -3.29 -2.62", "Zn -1.68 -0.12 -2.64", "Zn 1.68 -0.12 -2.64", "O -1.60 1.84 -2.66", "O 1.61 1.84 -2.66", "O 3.20 -0.73 -1.68", "O -3.20 -0.73 -1.68", "Zn -1.59 5.12 -2.51", "Zn 1.59 5.12 -2.51", "O 0.00 4.45 -1.71", "O -1.60 -0.75 -4.49", "O 1.60 -0.75 -4.49", "Zn 3.18 -2.56 -2.02", "Zn -3.18 -2.56 -2.02", "Zn -1.57 -2.73 -4.52", "Zn 1.57 -2.73 -4.52"]}, "run_times": ["the ground state of a slab in VASP, in PBEsol and then r²SCAN and then HSE06, with its answer to a field (133 atoms): 2,795 s on 16 vCPUs (Intel Xeon).", "a core hole of a slab in VASP, in PBEsol and then r²SCAN and then HSE06, 3 runs (133 atoms): 1,403 to 2,272 s each on 16 vCPUs (AMD EPYC, Intel Xeon)."]}